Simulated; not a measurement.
{"formula": "MnNiP", "space_group": "P-62m", "property": "magnetocrystalline anisotropy and orbital moments", "method": {"name": "r²SCAN with spin–orbit coupling, in the projected form, by second variation, summed by tetrahedra, without the spins' canting", "program": "dft", "known_error": "On 20 ferromagnetic metals in our tests, given their measured structures and orders, it had the measured easy direction for 16 and the anisotropy constant within a factor of two for 10, but another order can reverse its sign. r²SCAN has no unique form for spins that can tilt. On 60 random magnets with small cells, in the DFT code but with smearing, older PAW data and coarser k-meshes, the spin–orbit part in its multicollinear form, which we trust less, differed from the projected form's by a median of 21%, and had the other sign for 6."}, "notes": ["The anisotropy is for 0 K, and includes the dipolar energy. We haven't tested the orbital moments against measurements.", "An element's sites are numbered as they come in the structure.", "The remaining notes are on the crystal's structure and ground state.", "A non-collinear magnetic order, of which none was calculated, may be lower.", "r²SCAN can give a metal moments that are too large, or that the real one lacks, and can choose the wrong order.", "r²SCAN's large moments on Mn made several metals' volumes over 5% too large in our tests."], "values": {"anisotropy_constant_MJ_per_m3": 0.36, "anisotropy_energy_meV_per_magnetic_atom": 0.079, "easy_axis": "c", "direction_is_clear_of_the_k_point_error": true, "orbital_moments_μB": {"spins along c": {"Mn": 0.008}, "spins along a": {"Mn": 0.004}}}, "structure": {"cell": {"a": 5.911, "c": 3.504}, "sites": [["Mn", "3f", 0.4011, 0, 0], ["Ni", "3g", 0.7453, 0, 0.5], ["P", "1a", 0, 0, 0], ["P", "2d", "1/3", "2/3", 0.5]], "relaxed_in": "r²SCAN", "starting_structure": "a calculated one from the Materials Project"}, "ground_state": {"method": "r²SCAN", "program": "dft", "energy_above_hull_meV_per_atom": 0, "magnetic_order": "antiferromagnetic"}, "notes_on_the_results": {"notes": ["In the calculated order, spins are parallel out to 3.12 Å, and opposed in all of the Mn–Mn pairs at 3.50 Å and in none at 4.11 Å. The real crystal's pattern can be another.", "Spin–orbit coupling is added to the collinear state by second variation. In r²SCAN the spin moments within atomic spheres are Mn ±3.25, P1 ±0.11 μB.", "The easy axis is c. Spins at right angles to it, along a, cost 0.079 meV per magnetic atom more, so K = 0.358 MJ/m³, to within about 0.005 from the k-points and how they are summed.", "In meV per magnetic atom, the energy along a less that along c is made of +0.205 from spin–orbit coupling in second variation with smearing, −0.002 from removing the smearing and −0.124 from the dipolar fields between the atoms (without a sample's shape). Half the change in each element's spin–orbit energy is Mn +0.113, Ni +0.085, P +0.004. That splits what two elements cause together equally between them, and would add up to the first part if second order were exact.", "Orbital moments are means over a site's atoms, projected on orthogonalised (Löwdin) atomic orbitals, in second variation, and positive where parallel to the atom's spin.", "The dipolar part is summed over the spin density of the run without spin–orbit coupling. It leaves out each atom's field on itself, taking an atom to be all the points that lie nearest to it. With touching spheres as the atoms, it would be −0.122 meV per magnetic atom, in place of −0.124.", "In its projected form, r²SCAN sees the spin density only along the direction that is being tested, so a tilt of the spins away from that direction has no exchange field. Symmetry lets the spins cant when they lie along some of these directions. The projected form leaves out the energy of that canting, which can exceed the whole anisotropy, and reverse its sign.", "The finest k-mesh has 2,352 points. The directions' energies are summed on it by tetrahedra, which have no smearing but converge more slowly with the k-mesh. The density, the spin and orbital moments and the elements' shares have a Gaussian smearing of 0.1 eV. The PAW data and the cutoff, of 528 eV, are the defaults of the DFT code."]}, "run_times": {"this_property": ["r²SCAN single point (18 atoms, 294 k-points, spin-polarised): 55 s on 4 vCPUs (Intel Xeon).", "NumPy and SciPy, dipolar sum over the spin density: 13 s on 4 vCPUs (Intel Xeon).", "r²SCAN single point with force-theorem magnetic anisotropy, continued from the converged state (18 atoms, 294 k-points, 2,352-point k-mesh for the non-self-consistent bands, spin-polarised): 8.9 min on 4 vCPUs (Intel Xeon).", "Together these used 40 vCPU-minutes."]}}